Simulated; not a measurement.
{"formula": "CrSI", "space_group": "Pmmn", "property": "Bader charges", "method": {"name": "r²SCAN+rVV10, with Bader's analysis of the density", "program": "our DFT code", "known_error": "In our tests on over 100 crystals, our DFT code's and VASP's mean charges of an element differed by 0.01 e in the median, and by about 0.3 e at most, in perchlorates, where our DFT code's match a calculation with all the electrons."}, "notes": ["A Bader charge is not an oxidation state: in a salt it's usually smaller, and in an alloy it also counts how the atoms share the space.", "Our own script averages the atoms' charges, and gives any maximum of the density on a bond between two like atoms of a non-metal or metalloid to those atoms.", "The values leave out spin–orbit coupling.", "The remaining notes are on the crystal's structure and ground state.", "Without a U, the gap in r²SCAN+rVV10 of a compound with moments on an open d shell can be several times too narrow.", "With spin–orbit coupling a gap in r²SCAN+rVV10 is usually too narrow, so it needn't be nearer the real one than the gap without.", "r²SCAN+rVV10 can choose the wrong magnetic order, or give one to a crystal that really has none."], "caution": "The crystal's structure or ground state is in some doubt; see the notes after the results.", "values": {"mean_charges_e": {"Cr": 1.35, "S": -0.94, "I": -0.42}, "mean_basin_volumes_Å3": {"Cr": 10.2, "S": 23.2, "I": 43.4}}, "structure": {"origin_choice": 2, "cell": {"a": 3.689, "b": 4.715, "c": 8.833}, "sites": [["Cr", "2a", 0.25, 0.25, 0.1127], ["S", "2b", 0.25, 0.75, 0.0638], ["I", "2b", 0.25, 0.75, 0.6632]], "relaxed_in": "r²SCAN+rVV10", "starting_structure": "a calculated one, made by putting other elements into a structure from the Materials Project or the Crystallography Open Database and relaxing it with the learned potential PET-OMat"}, "ground_state": {"method": "r²SCAN+rVV10", "program": "our DFT code", "energy_above_hull_meV_per_atom": 11, "magnetic_order": "ferromagnetic", "kind_of_order_is_decided_in_this_method": false}, "notes_on_the_results": {"notes": ["The remaining notes are on the crystal's structure and ground state.", "The magnetic order is undecided, since the lowest states are too close to rank with confidence.", "The gap depends on the order: in r²SCAN+rVV10 and on the same k-points, another state, with opposed spins and no net moment, has a gap that is 0.17 eV wider."]}, "run_times": {"this_property": ["Our DFT code, r²SCAN+rVV10 single point with Bader charges (6 atoms, 280 k-points, spin-polarised): 58 s on 4 vCPUs (Intel Xeon 6975P-C)."]}}